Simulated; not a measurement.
{"formula": "LaCo2Ge2", "space_group": "I4/mmm", "property": "shifts of the vibrations at Γ with pressure", "method": {"name": "harmonic modes at Γ, from force constants by displacements in r²SCAN, in cells with 2% less and more volume, with the shape and atoms relaxed, in the same magnetic order", "program": "The DFT code, with our own scripts for the modes and their slopes", "known_error": "In our only test on a metal, Sb, the slope was nearly twice the measured one, while in 14 insulators without moments, half of 62 measured slopes, all under 10 cm⁻¹ per GPa, were met within 0.4."}, "notes": ["A Grüneisen parameter is −d ln ν/d ln V, and a slope is that times the frequency over the bulk modulus, both at zero pressure and 0 K.", "In our tests, two codes' Grüneisen parameters differed by up to 0.15 for lines above 170 cm⁻¹, and mostly by up to 0.4 for those from 90 to 150, and none under 90 was compared. For a line near 90 cm⁻¹ that pressure softens fast, they were −5.9 and −4.4.", "In our tests on 20 non-magnetic metals in r²SCAN, 1.5 times the k-points along each axis changed the highest line's Grüneisen parameter by 3% or less in 18, and by 10 and 14% in the other two.", "The magnetic order lowers the symmetry, and so splits some lines. Their means are given.", "The k-points can move a metal's low modes far: in our tests a denser mesh raised one by half in one metal, and made a large imaginary one real in another.", "The remaining notes are on the crystal's structure and ground state.", "r²SCAN can give a metal moments that are too large, or that the real one lacks, and can choose the wrong order."], "caution": "Some of these results are doubtful; see the notes after them.", "structure": {"cell": {"a": 4.141, "c": 10.112}, "sites": [["La", "2a", 0, 0, 0], ["Co", "4d", 0, 0.5, 0.25], ["Ge", "4e", 0, 0, 0.3621]], "relaxed_in": "r²SCAN", "starting_structure": "a calculated one from the Materials Project"}, "values": {"highest_mode_slope_cm-1_per_GPa": 3.9, "highest_mode_gruneisen_parameter": 1.5, "least_gruneisen_parameter_of_modes_from_50_cm-1": 1.3, "modes": [{"frequency_cm-1": 120, "symmetry": "A2u", "allowed_in": "infrared", "gruneisen_parameter": 2.6, "slope_cm-1_per_GPa": 3.1, "kinetic_energy_and_motion": "La 65%, Ge 20%"}, {"frequency_cm-1": 128, "symmetry": "Eg", "allowed_in": "Raman", "gruneisen_parameter": 1.3, "slope_cm-1_per_GPa": 1.6, "kinetic_energy_and_motion": "Ge 55%, Co 45%"}, {"frequency_cm-1": 131, "symmetry": "Eu", "allowed_in": "infrared", "gruneisen_parameter": 2.2, "slope_cm-1_per_GPa": 2.7, "kinetic_energy_and_motion": "La 65%, Co 22%"}, {"frequency_cm-1": 186, "symmetry": "B1g", "allowed_in": "Raman", "gruneisen_parameter": 1.62, "slope_cm-1_per_GPa": 2.9, "kinetic_energy_and_motion": "Co 100%"}, {"frequency_cm-1": 192, "symmetry": "A1g", "allowed_in": "Raman", "gruneisen_parameter": 2.29, "slope_cm-1_per_GPa": 4.2, "kinetic_energy_and_motion": "Ge 100%"}, {"frequency_cm-1": 234, "symmetry": "A2u", "allowed_in": "infrared", "gruneisen_parameter": 1.36, "slope_cm-1_per_GPa": 3.1, "kinetic_energy_and_motion": "Co 56%, Ge 44%; stretches Co–Ge"}, {"frequency_cm-1": 258, "symmetry": "Eu", "allowed_in": "infrared", "gruneisen_parameter": 1.34, "slope_cm-1_per_GPa": 3.3, "kinetic_energy_and_motion": "Ge 51%, Co 49%; stretches Co–Ge"}, {"frequency_cm-1": 266, "symmetry": "Eg", "allowed_in": "Raman", "gruneisen_parameter": 1.5, "slope_cm-1_per_GPa": 3.9, "kinetic_energy_and_motion": "Co 55%, Ge 45%; stretches Co–Ge"}], "bulk_modulus_GPa": 104, "percent_change_of_axes_for_1_percent_of_volume": {"a": 0.29, "c": 0.41}}, "ground_state": {"method": "r²SCAN", "program": "dft", "energy_above_hull_meV_per_atom": 0, "magnetic_order": "antiferromagnetic"}, "notes_on_the_results": {"notes": ["If it's really a metal, free electrons largely hide the infrared lines.", "A separate calculation of its harmonic spectrum, by frozen waves, found no imaginary mode at its own wavevectors.", "The remaining notes are on the crystal's structure and ground state.", "In its magnetic order, a distortion strains the crystal by up to 1.2%, which is averaged out in the structure that is given."]}, "run_times": {"this_property": ["r²SCAN relaxation in a fixed cell, 8 runs (10 atoms, 560 k-points, spin-polarised): from 16 s (1 step) to 2.4 min (3 steps) on 16 vCPUs (AMD EPYC), summing to 4.9 min.", "r²SCAN finite-difference Γ-point phonons with their ground state, 3 runs (10 atoms, 560 k-points, spin-polarised): 16 to 17 min each on 16 vCPUs (AMD EPYC), summing to 50 min.", "Together these used 15 vCPU-hours."]}}